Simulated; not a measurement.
{"formula": "CuBe2GaSe4", "space_group": "I-42m", "property": "electric field gradients and quadrupole couplings", "method": {"name": "r²SCAN", "program": "dft", "known_error": "In our tests on 74 crystals, 83 quadrupole couplings of various elements lay typically 10% from the measured ones, and within 25% four times in five, though small ones can be far off."}, "notes": ["The gradients are for atoms at rest. Vzz is the tensor's principal value of largest size. A coupling is the size of eQVzz/h, for the isotope's tabulated quadrupole moment Q (Stone, IAEA, INDC(NDS)-0833, 2021).", "The remaining notes are on the crystal's structure and ground state.", "r²SCAN puts Cu's and Ag's filled d levels too high, so such a compound's gap is typically 0.6 to 1.1 eV too narrow, and can close."], "values": {"sites": {"Cu": {"Vzz_1e21_V_per_m2": -0.47, "asymmetry": 0.0, "Vzz_axis": "along c", "isotope": "63Cu", "quadrupole_coupling_size_MHz": 2.49, "highest_NQR_line_MHz": 1.24}, "Be": {"Vzz_1e21_V_per_m2": 0.096, "asymmetry": 0.0, "isotope": "9Be", "quadrupole_coupling_size_MHz": 0.123, "highest_NQR_line_MHz": 0.061}, "Ga": {"Vzz_1e21_V_per_m2": -2.34, "asymmetry": 0.0, "isotope": "69Ga", "quadrupole_coupling_size_MHz": 9.67, "highest_NQR_line_MHz": 4.83}, "Se": {"Vzz_1e21_V_per_m2": 13.4, "asymmetry": 0.74}}}, "structure": {"cell": {"a": 5.37, "c": 10.769}, "sites": [["Cu", "2a", 0, 0, 0], ["Be", "4d", 0, 0.5, 0.25], ["Ga", "2b", 0, 0, 0.5], ["Se", "8i", 0.248, 0.248, 0.1355]], "relaxed_in": "r²SCAN", "starting_structure": "a calculated one, made by putting other elements into a structure from the Materials Project or the Crystallography Open Database and relaxing it with the learned potential PET-OMat"}, "ground_state": {"method": "r²SCAN", "program": "dft", "energy_above_hull_meV_per_atom": 26, "magnetic_order": "none"}, "notes_on_the_results": {"notes": ["By Löwdin's projections, Cu's d orbitals hold 9.84 electrons, and dxy + dx²−y² − (dxz + dyz)/2 − dz² is +0.01, with z along the axis of Vzz. These counts move charge from anions to cations, so they compare only between sites with like neighbours, and to about 0.03 electron. A positive imbalance makes Vzz more positive, but uneven p orbitals, which aren't counted, often outweigh it."]}, "run_times": {"this_property": ["r²SCAN single point with electric field gradients (8 atoms, 245 k-points): 9 s on 4 vCPUs (AMD EPYC).", "r²SCAN single point (8 atoms, 245 k-points): 12 s on 4 vCPUs (AMD EPYC).", "Together these used 84 vCPU-seconds."]}}